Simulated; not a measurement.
{"property": "migration barrier of a dopant or an impurity", "host": "Si2N2O", "host_structure": "orthorhombic", "guest": "Ar", "defect": "interstitial Ar", "charge": 0, "unpaired_electrons": 0, "choice_of_charge": "Only this charge was tried. It needn't be the stable one at a given Fermi level.", "definition": "The highest point of the lowest path that was found on which the guest can travel without end in at least one direction, counted from the defect's lowest form (a form is a relaxed local minimum), at a fixed charge and spin. As for diffusion in equilibrium, the path needn't pass through that form, though a guest that starts there has to get out of it first. The guest may take a host atom's site while that atom stays beside it (within 3.3 Å for the lowest form, unless the path has a lower one, and about 4.7 Å on the way, or 0.3 Å more in the larger cell). It leaves out the energy to form the defect, and any trapping at others.", "method": "Plane-wave PAW DFT in our DFT code, on the host's r²SCAN lattice, with the supercell fixed and all atoms free. Forms were relaxed from many starts and joined by climbing-image elastic bands, in r²SCAN at 420 eV, in 80 sites with one mean-value k-point. The search then went on from its low forms and hops in 240 sites with the Γ point. In all it took 61 relaxations and 14 bands in r²SCAN. r²SCAN's barrier is from single points on the deciding structures, at 520 eV with one mean-value k-point. HSE06's adds to each of those the change from r²SCAN to HSE06 in the 80-site cell, where both relaxed the forms and the bands. HSE06 had no search of its own. The barrier has no spin polarisation. Single points at 420 eV, with the searches' k-points, then tested the lowest form and the highest saddle against r²SCAN's triplet and, if that lay under 2.5 eV above, against a start with opposite spins. Warnings about magnetism can come from those. There is no zero-point, thermal, spin–orbit or added dispersion term.", "known_errors": "Against measured barriers of interstitials, r²SCAN missed 13 in covalent semiconductors, mostly silicon, by 0.11 eV on average (at worst 0.75 too low); 5 of H, Li and He in TiO₂, SnO₂ and In₂O₃ by 0.42 eV on average (at worst 1.15 too low); and 10 loosely measured ones, most in nitrides, by 0.43 eV on average (at worst 1.15 too low). HSE06 did about as well. None was of a halogen or in HfO₂, ZrO₂ or Al₂O₃, and a measured barrier can include trapping or be along a harder direction. The search can miss a lower form or path. A second one, with other random starts and twice the effort, moved 3 of 97 barriers by over 0.1 eV. VASP, on the same structures, came within 0.02 eV of 18 r²SCAN barriers of closed-shell defects in hosts with a gap, on average, and 0.11 at worst.", "migration_barrier_eV": {"r2SCAN": 0.81, "HSE06": 0.78}, "r2SCAN_barrier_is_for_travel": "along [0 0 1]", "directions": {"about": "These are r²SCAN's as relaxed, and those by extent count from form A. Directions and planes are in the conventional cell, and stand for their equivalents, which together may span more dimensions than one path does. All but the lowest had a lighter search, and so are upper bounds.", "r2SCAN_barriers_by_extent_of_travel_eV": {"along [0 0 1]": 0.81}}, "path": {"about": "Structures and energies here are r²SCAN's as relaxed, before the final single points, and energies count from form A. A letter stands for all of a form's copies by symmetry, and a hop may be taken either way. Up to five of the lowest forms are listed, with those on the path. Other atoms than those named may lie well off their sites.", "forms": {"A": {"r2SCAN_energy_eV": 0.0, "is": "Ar between the sites. Nearest to the guest are 2 O at 2.54 to 2.59 Å, 6 N at 2.74 to 2.97 Å, 1 O at 2.91 Å and 4 Si at 2.92 to 3.01 Å."}}, "hops": [{"hop": 1, "between": ["A", "A"], "largest_moves": "Ar by 2.7 Å", "r2SCAN_energies_along_it_eV": [0.0, 0.19, 0.6, 0.81, 0.62, 0.25, 0.0], "is_the_highest": true}], "a_sequence_of_hops_that_repeats": [1], "at_the_highest_saddle": "Nearest to the guest are 2 O at 2.44 to 2.50 Å, 4 N at 2.72 to 2.77 Å, 2 Si at 2.77 Å and 2 Si at 2.97 Å."}, "r2SCAN_as_relaxed_by_sites_in_the_supercell_eV": {"80": 0.79, "240": 0.81, "80, for the larger cell's form and saddle": 0.79}, "structures": {"about": "The cells are the host's r²SCAN ones. The atoms are those within 4.5 Å of the guest, in Å from it, as r²SCAN relaxed them. The saddle needn't lie beside the lowest form.", "space_group": "Cmc2_1 (36)", "conventional_cell_ang": [[8.884, 0.0, 0.0], [0.0, 5.501, 0.0], [0.0, 0.0, 4.856]], "supercell_ang": [[8.884, 11.003, 0.0], [8.884, -11.003, 0.0], [8.884, 0.0, -14.568]], "lowest_form": ["Ar 0.00 0.00 0.00", "O 0.00 2.50 -0.42", "O 0.00 -1.10 2.34", "N 2.08 -1.55 -0.89", "N -2.08 -1.55 -0.89", "O 0.00 -1.07 -2.70", "N 2.49 1.26 -0.84", "N -2.49 1.26 -0.84", "Si 2.91 -0.26 -0.09", "Si -2.91 -0.26 -0.09", "N 2.50 -0.14 1.59", "N -2.51 -0.14 1.59", "Si 1.59 2.55 -0.11", "Si -1.60 2.55 -0.11", "Si 1.59 -1.38 2.39", "Si -1.60 -1.38 2.39", "O 0.00 -3.22 -0.34", "Si 1.59 -1.38 -2.52", "Si -1.60 -1.37 -2.52", "Si 1.59 -3.00 -0.09", "Si -1.60 -3.00 -0.09", "N 1.93 2.63 1.58", "N -1.93 2.63 1.58", "N 1.94 -2.87 1.59", "N -1.95 -2.87 1.59", "Si 2.86 1.39 2.34", "Si -2.87 1.39 2.34", "Si 2.86 1.40 -2.51", "Si -2.86 1.40 -2.51", "N 2.48 -0.11 -3.28", "N -2.49 -0.11 -3.28"], "highest_saddle": ["Ar 0.00 0.00 0.00", "O 0.00 -2.20 1.04", "O 0.00 1.77 -1.76", "N -2.53 -0.93 0.39", "N 2.53 -0.93 0.39", "Si -1.59 1.81 -1.36", "Si 1.59 1.81 -1.36", "N -2.00 1.90 0.32", "N 2.00 1.90 0.32", "Si -1.62 -2.21 1.15", "Si 1.62 -2.21 1.15", "Si -2.89 0.62 1.11", "Si 2.89 0.62 1.11", "N -2.45 0.48 -2.06", "N 2.45 0.48 -2.06", "Si -2.86 -1.03 -1.30", "Si 2.86 -1.03 -1.30", "O 0.00 1.39 3.28", "N 1.94 -2.27 -2.06", "N -1.94 -2.27 -2.06", "N -2.49 0.48 2.78", "N 2.49 0.48 2.78", "O 0.00 3.67 0.86", "Si -1.58 3.38 1.10", "Si 1.58 3.38 1.10", "N -1.99 -2.30 2.82", "N 1.99 -2.30 2.82", "N -2.03 -3.66 0.34", "N 2.03 -3.66 0.34", "Si -1.57 1.72 3.54", "Si 1.57 1.72 3.54", "Si -1.58 -3.78 -1.30", "Si 1.58 -3.78 -1.30", "O 0.00 -1.78 -3.98", "O 0.00 -4.10 -1.50", "N -2.04 3.28 -2.11", "N 2.04 3.28 -2.11"]}, "warnings_in_any_run_including_those_set_aside": {"cutoff_below_recommended": "The cutoff of 420 eV is below the recommended 510 eV.", "lost_moment": "An atom or the cell lost its initial magnetic moment."}, "run_times": ["a first look at one charge, with several r²SCAN relaxations side by side, in our DFT code (81 atoms): 90 s on 16 vCPUs (AMD EPYC).", "a stretch of the search, which is many r²SCAN relaxations and elastic bands, in our DFT code, 2 runs (81 to 241 atoms): 893 to 1,149 s each on 16 vCPUs (AMD EPYC).", "r²SCAN single point, in our DFT code, 2 runs (81 atoms): 12 to 13 s each on 16 vCPUs (AMD EPYC).", "r²SCAN single point, at the higher cutoff and on the finer mesh, in our DFT code, 2 runs (241 atoms): 41 to 42 s each on 16 vCPUs (AMD EPYC).", "relaxations in r²SCAN and then in HSE06, in our DFT code (81 atoms): 69 s on 16 vCPUs (AMD EPYC).", "elastic bands in r²SCAN and then in HSE06, with their ends' relaxations, in our DFT code (81 atoms): 220 s on 16 vCPUs (AMD EPYC).", "HSE06 single point, in our DFT code (81 atoms): 54 s on 16 vCPUs (AMD EPYC).", "r²SCAN single points that test a closed shell against spin-polarised states, in our DFT code, 3 runs (81 to 241 atoms): 40 to 111 s each on 16 vCPUs (AMD EPYC)."]}